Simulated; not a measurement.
{"formula": "BaNiF4", "space_group": "Cmc2_1", "property": "electric field gradients and quadrupole couplings", "method": {"name": "r²SCAN+U (U = 2.4 eV on Ni)", "program": "our DFT code", "known_error": "In our tests on 74 crystals, none a known magnet or with a U, 83 quadrupole couplings lay typically 10% from the measured ones, but small ones can be far off, and in four salts with nearly degenerate d orbitals Fe's Mössbauer splittings were mostly 1.6 to 3 times too large."}, "notes": ["The gradients are for atoms at rest. Vzz is the tensor's principal value of largest size. A coupling is the size of eQVzz/h, for the isotope's tabulated quadrupole moment Q (Stone, IAEA, INDC(NDS)-0833, 2021). A site's number counts its element's sites in the structure's order.", "The gradient at Ni is less sure than the known error says. In our repeats of gradients over 0.3 × 10²¹ V/m² that passed our other checks, our DFT code's and VASP's sizes differed by over a quarter at 17 of 48 sites of Ni and 12 of 44 of Ir, against 4% of all others.", "The gradients are those of the magnetic state, whose order, uneven filling of the orbitals or slight distortion can give a site a gradient or an asymmetry that the structure's symmetry forbids. Where it makes a site's atoms differ, the largest is given. An NQR line leaves out the hyperfine field of that order, which would split it.", "The remaining notes are on the crystal's structure and ground state.", "In our tests on five chlorides and bromides, the gap in r²SCAN with a U was up to 1.5 eV too narrow. We have tested no fluoride, whose gap may be several eV too narrow.", "r²SCAN+U can choose the wrong magnetic order, or give one to a crystal that really has none."], "values": {"sites": {"Ba": {"Vzz_1e21_V_per_m2": 13.2, "asymmetry": 0.28, "Vzz_axis": "at 79° to its shortest bond (to F)", "isotope": "137Ba", "quadrupole_coupling_size_MHz": 75.5, "highest_NQR_line_MHz": 38.2}, "Ni": {"Vzz_1e21_V_per_m2": 4.09, "asymmetry": 0.3, "isotope": "61Ni", "quadrupole_coupling_size_MHz": 16.0, "highest_NQR_line_MHz": 8.14}, "F1": {"Vzz_1e21_V_per_m2": 9.18, "asymmetry": 0.11}, "F2": {"Vzz_1e21_V_per_m2": 5.32, "asymmetry": 0.05}, "F3": {"Vzz_1e21_V_per_m2": 5.98, "asymmetry": 0.12}, "F4": {"Vzz_1e21_V_per_m2": 8.57, "asymmetry": 0.2}}}, "structure": {"cell": {"a": 4.171, "b": 14.468, "c": 5.801}, "sites": [["Ba", "4a", 0, 0.1453, 0], ["Ni", "4a", 0, 0.4117, 0.0376], ["F", "4a", 0, 0.0802, 0.542], ["F", "4a", 0, 0.3014, 0.2374], ["F", "4a", 0, 0.3317, 0.7665], ["F", "4a", 0, 0.4739, 0.3517]], "relaxed_in": "r²SCAN+U (U = 2.4 eV on Ni)", "starting_structure": "a measured one from the Crystallography Open Database"}, "ground_state": {"method": "r²SCAN+U", "program": "our DFT code", "energy_above_hull_meV_per_atom": 2, "magnetic_order": "antiferromagnetic"}, "run_times": {"this_property": ["Our DFT code, r²SCAN+U single point with electric field gradients (24 atoms, 120 k-points, spin-polarised): 94 s on 16 vCPUs (Intel Xeon)."]}}